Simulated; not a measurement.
{"material": "amorphous W₆₁Si₁₇Zr₁₃Ti₉", "family": "amorphous metals", "design": {"base": "W", "second": "Si", "second_percent": 17, "third": "Ti", "third_percent": 9, "fourth": "Zr", "fourth_percent": 13}, "nominal_atomic_percent": {"Si": 17.0, "Ti": 9.0, "W": 61.0, "Zr": 13.0}, "method": "One cell of this glass, which learned potentials quenched from the melt and DFT then relaxed. One cell's values scatter about the glass's. So fast a quench leaves more disorder than a real glass has, and the composition may really crystallise or unmix. VASP then calculated the cells in r²SCAN at one k-point, without spin. A cell counts as relaxed if no force is over 0.15 eV/Å. For the moduli, our DFT code relaxed the atoms of this cell further, to a tolerance of 0.01 eV/Å, in r²SCAN at one k-point, at VASP's volume and with spin treated as in VASP. No atom moved by more than 0.03 Å. Our DFT code then relaxed the atoms again under each of six strains, at ±1%. A cell gives no moduli if an atom then moves by over 0.15 Å. One k-point is coarse for a metal, so a finer mesh could move the moduli either way. The moduli are Voigt's averages, an upper bound. Neighbours are counted within the mean of their solid-angle shells, and their means are over the atoms. The mean bond length is over all those pairs. The check against measurements used each kind of bond's median instead, and not this mean. The formation energy is from the elements' crystals and molecules, whose runs had their own cutoff and k-meshes, with no correction.", "check_against_measurements": {"summary": "Against measurements on amorphous metals, this method's mean error, and its root-mean-square error in a change, were: density 3% high and 9% (31 cases); Young's modulus 9% low and 17% (58 cases, and 2 with no value). Over amorphous materials of all sorts, they were 1% high and 2% for 50 bond lengths, and 1% high and 13% for 53 coordination numbers. No formation energy or thermal conductivity was compared. Magnetisations were compared almost only for alloys rich in Fe, Co and Ni. The spins start parallel, so a dilute alloy can keep a moment here and really be no ferromagnet, as Co₄₅Y₅₅ did, with 0.12 T. Moduli for which DFT relaxed the atoms under strain, as here, weren't compared with measurements. In those that were, a learned potential proposed how the atoms shift, which relaxes them less fully, and so gives stiffer values. So this record's method is probably further below measured moduli, on average, than that comparison shows.", "properties": {"density": {"bar": "missed, with an error in a change of 9%, against a bar of 5.5% and 80% for predicting no change", "least_change_taken_as_resolved": "10%"}, "Young's modulus": {"bar": "unchecked", "least_change_taken_as_resolved": "22%"}}}, "atoms_in_the_cell": {"Si": 17, "Ti": 9, "W": 61, "Zr": 13}, "density_g_per_cm3": 13.231, "youngs_modulus_gpa": 165.435, "mean_coordination": 12.32, "mean_bond_length_angstrom": 2.911, "formation_energy_ev_per_atom": 0.068, "bulk_modulus_gpa": 206.771, "shear_modulus_gpa": 60.526, "failures": [], "structure_from_the_learned_potential": {"cubic_cell_side_angstrom": 11.867, "positions_angstrom": {"Si": [[3.334, 3.368, 6.309], [0.836, 7.987, 8.994], [9.226, 2.425, 10.524], [8.203, 9.108, 11.501], [2.933, 7.302, 5.716], [7.194, 9.059, 7.219], [0.609, 0.645, 9.317], [5.461, 0.687, 4.224], [1.404, 10.454, 5.98], [6.729, 3.733, 7.221], [3.649, 4.921, 9.646], [11.689, 4.138, 8.187], [9.724, 5.91, 1.362], [4.78, 0.345, 0.096], [3.453, 2.225, 1.576], [6.345, 5.751, 0.719], [2.958, 10.315, 0.482]], "Ti": [[9.492, 8.701, 6.359], [5.108, 6.841, 3.599], [2.404, 0.783, 11.179], [1.108, 1.524, 1.604], [8.237, 6.534, 10.89], [7.424, 7.961, 1.962], [0.757, 10.5, 1.442], [4.904, 1.484, 6.789], [4.05, 10.058, 10.164]], "W": [[1.608, 5.926, 7.423], [2.689, 6.446, 2.092], [11.229, 0.532, 11.68], [2.729, 11.619, 8.268], [6.86, 1.573, 11.186], [2.796, 9.001, 7.583], [4.759, 1.0, 9.528], [11.465, 9.541, 4.053], [8.289, 4.808, 5.379], [2.308, 3.881, 0.044], [10.716, 0.33, 2.658], [3.773, 11.196, 5.48], [1.098, 5.59, 10.081], [8.81, 1.177, 1.083], [4.67, 2.997, 11.38], [11.784, 7.672, 2.176], [3.227, 7.429, 9.694], [4.009, 6.074, 11.804], [10.213, 1.367, 8.318], [1.421, 10.088, 10.325], [0.384, 8.075, 6.245], [8.723, 8.712, 9.165], [0.961, 4.018, 5.645], [9.687, 7.268, 3.787], [10.421, 2.973, 6.068], [7.916, 0.308, 3.447], [4.425, 8.634, 1.503], [7.288, 1.529, 8.587], [4.54, 4.446, 2.096], [8.78, 11.699, 10.571], [5.3, 10.811, 7.759], [8.676, 9.758, 3.799], [11.822, 2.241, 3.94], [10.696, 3.099, 1.227], [8.54, 11.182, 7.892], [3.156, 2.054, 4.103], [1.277, 11.744, 3.895], [7.943, 1.846, 6.032], [3.613, 11.696, 2.395], [10.542, 6.826, 8.567], [10.739, 4.758, 3.583], [8.127, 3.88, 0.58], [1.649, 3.942, 2.753], [0.869, 6.464, 4.266], [8.967, 2.727, 3.542], [7.638, 5.301, 2.829], [5.503, 8.141, 8.754], [6.502, 10.68, 10.098], [5.959, 7.983, 11.311], [5.067, 8.665, 5.916], [10.128, 4.795, 10.633], [5.674, 9.813, 3.603], [9.106, 3.9, 8.192], [1.841, 8.032, 0.179], [7.334, 7.589, 4.943], [10.589, 5.791, 6.186], [0.386, 5.383, 0.887], [0.169, 2.906, 10.698], [3.193, 5.103, 4.567], [6.986, 11.016, 5.689], [10.668, 10.102, 10.478]], "Zr": [[1.215, 1.292, 6.479], [2.596, 9.056, 3.707], [7.717, 6.405, 7.679], [6.731, 10.787, 1.144], [6.134, 2.112, 2.039], [10.193, 0.029, 5.443], [11.499, 10.321, 7.895], [5.741, 3.685, 4.694], [2.452, 2.825, 8.811], [9.842, 10.019, 1.39], [10.948, 7.574, 11.306], [6.446, 4.404, 9.835], [4.67, 5.748, 7.14]]}}, "structure_relaxed_by_dft": {"cubic_cell_side_angstrom": 11.865, "positions_angstrom": {"Si": [[3.34, 3.417, 6.333], [0.947, 7.955, 8.975], [9.309, 2.395, 10.578], [8.217, 9.123, 11.426], [2.968, 7.292, 5.668], [7.303, 9.073, 7.027], [0.601, 0.587, 9.28], [5.412, 0.789, 4.248], [1.412, 10.441, 5.974], [6.732, 3.78, 7.33], [3.531, 4.906, 9.662], [11.704, 4.161, 8.205], [9.679, 5.9, 1.346], [4.806, 0.353, 0.077], [3.45, 2.209, 1.589], [6.354, 5.809, 0.751], [2.917, 10.353, 0.481]], "Ti": [[9.628, 8.372, 6.304], [5.029, 6.87, 3.532], [2.382, 0.81, 11.144], [1.125, 1.434, 1.611], [8.259, 6.549, 10.812], [7.411, 7.951, 1.949], [0.695, 10.422, 1.449], [4.904, 1.513, 6.809], [4.02, 10.073, 10.158]], "W": [[1.704, 5.865, 7.434], [2.592, 6.429, 2.114], [11.217, 0.51, 11.675], [2.739, 11.581, 8.205], [6.872, 1.671, 11.205], [2.903, 8.973, 7.557], [4.745, 1.022, 9.496], [11.442, 9.508, 4.071], [8.314, 4.899, 5.446], [2.25, 3.851, 0.06], [10.713, 0.31, 2.66], [3.769, 11.203, 5.485], [1.077, 5.59, 10.129], [8.818, 1.147, 1.091], [4.641, 2.988, 11.372], [11.757, 7.679, 2.213], [3.361, 7.38, 9.695], [4.002, 6.035, 11.86], [10.207, 1.36, 8.352], [1.386, 10.104, 10.32], [0.504, 8.064, 6.282], [8.771, 8.734, 9.074], [0.96, 4.011, 5.604], [9.654, 7.234, 3.732], [10.383, 2.968, 6.05], [7.888, 0.272, 3.515], [4.397, 8.657, 1.45], [7.321, 1.513, 8.61], [4.512, 4.416, 2.106], [8.705, 11.693, 10.575], [5.332, 10.801, 7.786], [8.612, 9.648, 3.822], [11.809, 2.226, 3.936], [10.69, 3.056, 1.228], [8.597, 11.201, 7.884], [3.155, 2.091, 4.089], [1.289, 11.725, 3.882], [7.95, 1.925, 6.019], [3.671, 11.659, 2.415], [10.623, 6.797, 8.595], [10.716, 4.733, 3.606], [8.105, 3.878, 0.538], [1.627, 3.896, 2.738], [0.844, 6.45, 4.28], [8.96, 2.681, 3.516], [7.646, 5.209, 2.804], [5.575, 8.259, 8.725], [6.419, 10.776, 10.182], [5.957, 7.985, 11.293], [5.095, 8.692, 5.87], [10.173, 4.786, 10.677], [5.647, 9.828, 3.612], [9.134, 3.939, 8.291], [1.877, 8.044, 0.141], [7.299, 7.478, 4.895], [10.638, 5.753, 6.204], [0.322, 5.402, 0.868], [0.16, 2.845, 10.683], [3.192, 5.114, 4.534], [6.863, 11.238, 5.73], [10.646, 10.177, 10.425]], "Zr": [[1.239, 1.279, 6.439], [2.582, 9.066, 3.685], [7.751, 6.424, 7.766], [6.746, 10.793, 1.153], [6.145, 2.107, 2.066], [10.158, 0.002, 5.432], [11.522, 10.241, 7.867], [5.736, 3.757, 4.744], [2.417, 2.786, 8.79], [9.82, 9.979, 1.408], [10.959, 7.632, 11.319], [6.225, 4.694, 9.909], [4.675, 5.807, 7.168]]}}, "run_times": ["melt and quench on the learned potential PET-MAD-S 1.6, 6 runs (100 atoms): 3,645 to 4,302 s each on 4 vCPUs (AMD EPYC, Intel Xeon).", "tight r²SCAN relaxation in our DFT code, 6 runs (100 atoms): 29 to 112 s each on 16 vCPUs (AMD EPYC, Intel Xeon).", "r²SCAN relaxations in our DFT code at a strain of each sign, 18 runs (100 atoms): 49 to 249 s each on 16 vCPUs (AMD EPYC, Intel Xeon)."]}